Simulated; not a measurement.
{"formula": "SrCa7Mn5Ti3O24", "space_group": "Cm", "property": "band gap", "method": {"name": "HSE06, without phonons or spin–orbit coupling", "program": "dft", "known_error": "In our tests on 44 magnetic insulators of 3d metals, HSE06 missed the measured gap, mostly an edge of absorption, by 0.7 eV on average, and was usually too wide."}, "notes": ["Whether the gap is direct is left open, since the calculated cell is nearly 2 copies of a smaller one, whose bands it folds together.", "The remaining notes are on the crystal's structure and ground state.", "r²SCAN+U can choose the wrong magnetic order, or give one to a crystal that really has none."], "caution": "The crystal's structure or ground state is in some doubt; see the notes after the results.", "values": {"band_gap_eV": 1.96, "gap_type": null, "least_direct_gap_eV": null, "sizes_of_the_largest_moments_within_atomic_spheres_μB": {"Mn": 2.6}}, "structure": {"cell": {"a": 10.748, "b": 10.671, "c": 7.506, "beta": 90.06}, "sites": [["Sr", "2a", -0.0007, 0, 0.0008], ["Ca", "2a", 0.0064, 0, 0.4929], ["Ca", "2a", 0.4984, 0, 1.0002], ["Ca", "2a", 0.5082, 0, 0.4922], ["Ca", "4b", 0.2495, 0.2543, 0.4922], ["Ca", "4b", 0.2564, 0.2515, 1.0002], ["Mn", "2a", 0.2543, 0, 0.2476], ["Mn", "2a", 0.7512, 0, 0.2473], ["Mn", "2a", 0.7515, 0, 0.7448], ["Mn", "4b", 0.0024, 0.2513, 0.2475], ["Ti", "2a", 0.254, 0, 0.7453], ["Ti", "4b", 0.0025, 0.2512, 0.745], ["O", "2a", 0.2225, 0, 0.0025], ["O", "2a", 0.2923, 0, 0.4914], ["O", "2a", 0.7149, 0, 0.9978], ["O", "2a", 0.7902, 0, 0.4952], ["O", "4b", 0.0389, 0.249, 0.0021], ["O", "4b", 0.1263, 0.376, 0.2881], ["O", "4b", 0.1275, 0.1252, 0.2913], ["O", "4b", 0.1271, 0.1251, 0.7065], ["O", "4b", 0.1285, 0.3777, 0.7073], ["O", "4b", 0.3728, 0.3717, 0.213], ["O", "4b", 0.3718, 0.3741, 0.7781], ["O", "4b", 0.3784, 0.1248, 0.2019], ["O", "4b", 0.3781, 0.1251, 0.7874], ["O", "4b", 0.4663, 0.2456, 0.4912]], "relaxed_in": "r²SCAN+U (U = 1.7 eV on Mn and 1.4 eV on Ti)", "starting_structure": "a calculated one from the Alexandria database"}, "ground_state": {"method": "r²SCAN+U", "program": "dft", "energy_above_hull_meV_per_atom": 22, "band_gap_eV": 1.04, "magnetic_order": "ferrimagnetic", "kind_of_order_is_decided_in_this_method": false}, "notes_on_the_results": {"notes": ["The remaining notes are on the crystal's structure and ground state.", "The magnetic order is undecided, since the lowest states are too close to rank with confidence.", "The gap depends on the order: in r²SCAN+U and on the same k-points, another state, with opposed spins and no net moment, has a gap that is 0.24 eV wider."]}, "run_times": {"this_property": ["HSE06 single point (40 atoms, 16 k-points, spin-polarised): 96 s on 16 vCPUs (AMD EPYC)."]}}